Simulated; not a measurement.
{"formula": "BiBS3O12", "space_group": "C2/c", "property": "Bader charges", "method": {"name": "r²SCAN, with Bader's analysis of the density", "program": "our DFT code", "known_error": "In our tests on over 100 crystals, our DFT code's and VASP's mean charges of an element differed by 0.01 e in the median, and by about 0.3 e at most, in perchlorates, where our DFT code's match a calculation with all the electrons."}, "notes": ["Sites are numbered by element in the order of the structure's list, and are given only where an element's atoms differ by 0.05 e or more.", "A Bader charge is not an oxidation state: in a salt it's usually smaller, and in an alloy it also counts how the atoms share the space.", "Our own script averages the atoms' charges, and gives any maximum of the density on a bond between two like atoms of a non-metal or metalloid to those atoms.", "The values leave out spin–orbit coupling.", "The remaining notes are on the crystal's structure and ground state.", "With spin–orbit coupling a gap in r²SCAN is usually too narrow, so it needn't be nearer the real one than the gap without."], "caution": "The crystal's structure or ground state is in some doubt; see the notes after the results.", "values": {"mean_charges_e": {"Bi": 2.33, "B": 2.46, "S": 4.11, "O": -1.43}, "charges_of_unlike_sites_e": {"O1": -1.41, "O2": -1.48, "O3": -1.47, "O4": -1.48, "O5": -1.47, "O6": -1.41, "O7": -1.4, "O8": -1.39, "O9": -1.39, "O10": -1.4, "O11": -1.42, "O12": -1.4}, "mean_basin_volumes_Å3": {"Bi": 16.5, "B": 1.1, "S": 3.4, "O": 15.0}}, "structure": {"cell": {"a": 13.614, "b": 11.55, "c": 11.179, "beta": 93.21}, "sites": [["Bi", "8f", 0.1842, 0.0541, 0.1556], ["B", "8f", 0.0001, 0.3313, 0.5311], ["S", "8f", 0.0735, 0.1498, 0.422], ["S", "8f", 0.1266, 0.4854, 0.0778], ["S", "8f", 0.1387, 0.2008, 0.8594], ["O", "8f", 0.025, 0.1325, 0.1337], ["O", "8f", 0.037, 0.2534, 0.88], ["O", "8f", 0.041, 0.4323, 0.5977], ["O", "8f", 0.0776, 0.3672, 0.0599], ["O", "8f", 0.0786, 0.275, 0.4692], ["O", "8f", 0.0936, 0.0721, 0.5223], ["O", "8f", 0.117, 0.1079, 0.7746], ["O", "8f", 0.1506, 0.1468, 0.3367], ["O", "8f", 0.176, 0.4816, 0.4721], ["O", "8f", 0.1842, 0.4765, 0.1887], ["O", "8f", 0.1819, 0.1602, 0.9744], ["O", "8f", 0.1987, 0.2918, 0.8093]], "relaxed_in": "r²SCAN", "starting_structure": "a calculated one from the Open Quantum Materials Database"}, "ground_state": {"method": "r²SCAN", "program": "our DFT code", "energy_above_hull_meV_per_atom": 0, "magnetic_order": "none"}, "notes_on_the_results": {"notes": ["The basins leave out 5% of the cell, where the density is under 0.001 electrons per bohr³.", "The remaining notes are on the crystal's structure and ground state.", "The ground state's band edges weren't searched for again with spin–orbit coupling, so its gap with that may be too wide.", "Without spin–orbit coupling, a wide gap in r²SCAN of an oxide of Bi is typically within about 10% of the measured edge of absorption."]}, "run_times": {"this_property": ["Our DFT code, r²SCAN single point with Bader charges (68 atoms, 50 k-points): 66 s on 16 vCPUs (AMD EPYC)."]}}